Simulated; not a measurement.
{"formula": "Mg2Zn2In3", "space_group": "Cmmm", "property": "electric field gradients and quadrupole couplings", "method": {"name": "r²SCAN", "program": "dft", "known_error": "In our tests on 74 crystals, 83 quadrupole couplings of various elements lay typically 10% from the measured ones, and within 25% four times in five, though small ones can be far off."}, "notes": ["The gradients are for atoms at rest. Vzz is the tensor's principal value of largest size. A coupling is the size of eQVzz/h, for the isotope's tabulated quadrupole moment Q (Stone, IAEA, INDC(NDS)-0833, 2021). A site's number counts its element's sites in the structure's order.", "Spin–orbit coupling is left out, which can move the gradients at and beside In. In our tests it moved some heavy elements' by next to nothing, and Bi's in Bi₂Se₃ by over half."], "caution": "Some of these results are doubtful; see the notes after them.", "values": {"sites": {"Mg": {"Vzz_1e21_V_per_m2": -0.14, "asymmetry": 0.04, "isotope": "25Mg", "quadrupole_coupling_size_MHz": 0.663, "highest_NQR_line_MHz": 0.199}, "Zn": {"Vzz_1e21_V_per_m2": 5.34, "asymmetry": 0.59, "isotope": "67Zn", "quadrupole_coupling_size_MHz": 15.7, "highest_NQR_line_MHz": 4.46}, "In1": {"Vzz_1e21_V_per_m2": -8.05, "asymmetry": 0.9, "Vzz_axis": "along b (towards a neighbouring Mg)", "isotope": "115In", "quadrupole_coupling_size_MHz": 150, "highest_NQR_line_MHz": 23.3}, "In2": {"Vzz_1e21_V_per_m2": -10.1, "asymmetry": 0.52, "Vzz_axis": "along b (towards a neighbouring Zn)", "isotope": "115In", "quadrupole_coupling_size_MHz": 188, "highest_NQR_line_MHz": 30.7}}}, "structure": {"cell": {"a": 4.359, "b": 19.15, "c": 3.561}, "sites": [["Mg", "4i", 0, 0.1674, 0], ["Zn", "4j", 0, 0.2817, 0.5], ["In", "2a", 0, 0, 0], ["In", "4j", 0, 0.4211, 0.5]], "relaxed_in": "r²SCAN", "starting_structure": "a calculated one from the Alexandria database"}, "ground_state": {"method": "r²SCAN", "program": "dft", "energy_above_hull_meV_per_atom": 63, "magnetic_order": "none"}, "notes_on_the_results": {"notes": ["By Löwdin's projections, In1's p orbital along the axis of Vzz holds 0.87 electrons, and the two across it 0.59 each on average; In2's p orbital along the axis of Vzz holds 0.94 electrons, and the two across it 0.75 each on average. These counts move charge from anions to cations, so they compare only between sites with like neighbours, and to about 0.03 electron. In our tests such counts followed large changes of a gradient, but not always those of about 10%.", "At Mg and Zn, a coarser mesh of k-points may change the gradient by up to a quarter, or by 0.04 × 10²¹ V/m² where it is small.", "Where the asymmetry is near 1, Vzz's sign and axis say little."]}, "run_times": {"this_property": ["r²SCAN single point with electric field gradients, 2 runs (7 atoms): 9 s (1,350 k-points) and 15 s (2,880 k-points) on 16 vCPUs (AMD EPYC).", "r²SCAN single point (7 atoms, 624 k-points): 21 s on 4 vCPUs (AMD EPYC).", "Together these used 7.8 vCPU-minutes."]}}